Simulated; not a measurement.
{"formula": "Lu2CoGe2", "space_group": "C2/m", "property": "plasma frequency and Fermi velocity", "method": {"name": "r²SCAN", "program": "The DFT code and BoltzTraP2 26.3.1", "known_error": "In our tests on 28 metals, its plasma frequencies missed the measured ones by 13% in the median and were mostly too high, most of all in the magnets Fe and FeSn, at 1.7 and 2.6 times the measured."}, "notes": ["BoltzTraP2 interpolated the bands from 1224 irreducible k-points. The sums over the Fermi surface are at 300 K, without spin–orbit coupling. The plasma frequency is Drude's, unscreened. All electrons are taken to have one mean free path λ, which isn't calculated. Correlations that make electrons heavier are left out.", "These are the figures of the magnetic order that is given, and can change much with that order.", "The remaining notes are on the crystal's structure and ground state.", "r²SCAN puts the magnetic metals Cr, Fe and Co too low in energy beside many of their compounds, so one that has been made can seem unstable, most of all where that element is among its competing phases."], "caution": "The crystal's structure or ground state is in some doubt; see the notes after the results.", "structure": {"cell": {"a": 10.125, "b": 4.11, "c": 9.916, "beta": 117.24}, "sites": [["Lu", "4i", 0.0065, 0, 0.3331], ["Lu", "4i", 0.1888, 0, 0.116], ["Co", "4i", 0.2736, 0, 0.6572], ["Ge", "4i", 0.3444, 0, 0.4394], ["Ge", "4i", 0.4837, 0, 0.1215]], "relaxed_in": "r²SCAN", "starting_structure": "a calculated one from the Materials Project"}, "values": {"plasma_frequency_eV": 2.33, "rms_fermi_velocity_1e5_m_per_s": 2.86, "resistivity_times_mean_free_path_1e-16_ohm_m2": 28.0, "lowest_plasma_frequency_eV": 1.85, "highest_plasma_frequency_eV": 2.94, "resistivity_times_mean_free_path_along_best_axis_1e-16_ohm_m2": 18.9, "resistivity_times_mean_free_path_along_worst_axis_1e-16_ohm_m2": 41.8}, "ground_state": {"method": "r²SCAN", "program": "dft", "energy_above_hull_meV_per_atom": 12, "magnetic_order": "antiferromagnetic", "kind_of_order_is_decided_in_this_method": false}, "notes_on_the_results": {"notes": ["The plasma frequency is 2.94 eV along b, 2.05 at 12° from the normal to the ab plane and 1.85 at 12° from a, with a root mean square of 2.33. On their own k-mesh, these sums have 0.47 states per eV and atom at the Fermi level.", "The resistivity times λ is 18.9 × 10⁻¹⁶ Ω m² along b, 33.0 at 9° from c and 41.8 at 9° from the normal to the bc plane, with a harmonic mean of 28.0.", "The remaining notes are on the crystal's structure and ground state.", "The magnetic order is undecided, since the lowest states are too close to rank with confidence. DFT often gives a metal weak moments that the real one lacks, so this one's may not be real."]}, "run_times": {"this_property": ["r²SCAN single point with band energies, 16 runs (20 atoms, 270 k-points, spin-polarised): from 79 s (bands at 59 k-points) to 4.3 min (bands at 204 k-points) on 16 vCPUs (AMD EPYC), summing to 43 min.", "BoltzTraP2, band interpolation and Boltzmann transport, 4 runs (20 atoms, 22 bands): from 3 s (59 irreducible k-points) to 8 s (1,224 irreducible k-points) on 4 vCPUs (AMD EPYC), summing to 19 s.", "Together these used 12 vCPU-hours."]}}